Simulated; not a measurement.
{"formula": "HfZr3Se8", "space_group": "R-3m", "property": "band gap", "method": {"name": "HSE06, without phonons or spin–orbit coupling, but for the values that name the coupling", "program": "dft"}, "notes": ["The change that spin–orbit coupling makes to the gap is from HSE06 made self-consistent with it.", "In our tests on 16 gaps under 4 eV, HSE06 with the coupling was 0.2 eV narrower than measured on average, and it can be 1 eV narrower in an ionic crystal."], "structure": {"cell": {"a": 7.564, "c": 19.052}, "sites": [["Hf", "3a", 0, 0, 0], ["Zr", "9e", 0.5, 0, 0], ["Se", "6c", 0, 0, 0.251], ["Se", "18h", 0.1653, 0.8347, 0.082]], "relaxed_in": "r²SCAN+rVV10", "starting_structure": "a calculated one from the Alexandria database"}, "values": {"band_gap_eV": 0.89, "gap_type": "direct", "valence_top_at": "Γ", "conduction_bottom_at": "Γ", "least_direct_gap_eV": 0.89, "band_gap_with_spin_orbit_eV": 0.7, "least_direct_gap_with_spin_orbit_eV": 0.7}, "ground_state": {"method": "r²SCAN+rVV10", "program": "dft", "energy_above_hull_meV_per_atom": 10, "band_gap_eV": 0.55, "band_gap_with_spin_orbit_eV": 0.39, "magnetic_order": "none"}, "notes_on_the_results": {"notes": ["The remaining notes are on the crystal's structure and ground state.", "The crystal's relaxation began in space group C2/m with 12 atoms in the primitive cell, and ended within 0.03 Å of the higher symmetry of space group R-3m."], "on_the_method": {"known_error": "In our tests on 27 semiconductors to which it gave under 1 eV, HSE06 missed the measured gap by 0.2 eV on average."}}, "run_times": {"this_property": ["HSE06 single point with band energies (12 atoms, 48 k-points, bands at 4 k-points): 45 s on 16 vCPUs (AMD EPYC).", "HSE06 single point (12 atoms, 16 k-points): 13 s on 16 vCPUs (AMD EPYC).", "HSE06+SOC single point (12 atoms, 16 k-points): 89 s on 16 vCPUs (AMD EPYC).", "Together these used 39 vCPU-minutes."]}}